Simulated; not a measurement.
{"formula": "MgIn2S4", "space_group": "Imma", "property": "relaxed structure and ground state", "method": {"name": "revPBE", "program": "dft", "in_general": "The crystal is relaxed with density functional theory in a plane-wave PAW code, using revPBE, a GGA functional, with spin. DFT starts from a learned potential's guess (PET-MAD or PET-OMat) where that lies near the starting structure, and from the starting structure too where the guess goes far. A few collinear magnetic orders are tried wherever a moment survives, and the relaxation keeps the starting symmetry unless such an order lowers it. All this is at 0 K, for perfectly ordered crystals, without zero-point energy, spin–orbit coupling, a Hubbard U or long-range dispersion forces.", "caveats": ["The real crystal is a cubic spinel that is mostly inverse, with Mg and In mixed on the octahedral sites. This is an ordered model of the wholly inverse one, in Imma, whose a and b axes lie at 45° to the cube's."]}, "values": {"volume_Å3_per_atom": 23.35, "density_g_per_cm3": 3.88, "formation_energy_eV_per_atom": -0.771, "band_gap_eV": 0.86, "least_direct_gap_eV": 0.86, "magnetic_order": "none"}, "structure": {"cell": {"a": 7.777, "b": 7.711, "c": 10.901}, "sites": [["Mg", "4a", 0, 0, 0], ["In", "4c", 0.25, 0.25, 0.25], ["In", "4e", 0, 0.25, 0.6152], ["S", "8h", 0, 0.0125, 0.2412], ["S", "8i", 0.2276, 0.25, 0.0086]], "relaxed_in": "revPBE", "starting_structure": "a guess, made by putting its elements into the structure of NiFe2O4 from the Materials Project", "before_relaxation": {"space_group": "Imma", "cell": {"a": 7.584, "b": 7.587, "c": 10.657}, "sites": [["Mg", "4a", 0, 0, 0], ["In", "4c", 0.25, 0.25, 0.25], ["In", "4e", 0, 0.25, 0.6225], ["S", "8h", 0, 0.0135, 0.2477], ["S", "8i", 0.2404, 0.25, 0.0084]]}}, "notes_on_the_results": {"notes": ["Relaxed MgIn₂S₄: space group Imma, 14 atoms in the primitive cell, 23.35 Å³ per atom, 3.88 g/cm³", "Neighbours: Mg has 6 S (4 at 2.62 and 2 at 2.63 Å) [MgS₆ octahedron, angles 85 to 95°]. In1 has 6 S (2 at 2.64 and 4 at 2.67 Å) [InS₆ octahedron, angles 85 to 95°]. In2 has 4 S (2 at 2.51 and 2 at 2.56 Å) [InS₄ tetrahedron, angles 105 to 115°]. S1 has 3 In (1 at 2.56 and 2 at 2.67 Å) and 1 Mg at 2.63 Å. S2 has 2 In at 2.51 and 2.64 Å and 2 Mg at 2.62 Å. The shortest Mg–Mg distance is 3.86 Å, Mg–In 3.86 Å and In–In 3.89 Å.", "Formation energy: −0.771 eV per atom, from hcp Mg (space group P6_3/mmc), tetragonal In (space group I4/mmm) and orthorhombic S₈ (space group Fddd).", "Magnetism: no moments survive from a start with parallel spins.", "Band gap (revPBE): 0.86 eV, direct, at Γ."]}, "run_times": {"this_calculation": ["The learned potential PET-MAD, first guess at the structure, which DFT may not use (14 atoms): 12 s on 4 vCPUs (Intel Xeon).", "revPBE single point, 2 runs (14 atoms): 7 s (3×3×3 k-mesh, spin-polarised) and 9 s (5×5×5 k-mesh) on 4 vCPUs (AMD EPYC).", "revPBE relaxation, 2 runs (14 atoms): 7 s (72 k-points, 2 steps) and 11 s (3×3×3 k-mesh, 6 steps) on 4 vCPUs (AMD EPYC).", "revPBE single point with band energies (14 atoms, 72 k-points, bands at 92 k-points): 12 s on 16 vCPUs (Intel Xeon).", "revPBE single point with band energies (14 atoms, 72 k-points, bands at 33 k-points): 10 s on 4 vCPUs (AMD EPYC).", "Together these used 6.9 vCPU-minutes."]}}